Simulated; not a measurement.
{"formula": "MoSi2", "space_group": "P6_222", "property": "surface energy and band edges", "of": {"face": "(1 0 -1 1)", "terminations": ["Si, with MoSi at 0.54 Å beneath it as cut", "2 Si, with Si at 0.59 Å beneath it as cut"]}, "method": {"name": "r²SCAN on a slab, with HSE06 for the band edges that are marked so", "program": "dft", "known_error": "In our tests on ten faces, ionisation energies were on average 0.4 eV off in HSE06 and 0.8 in r²SCAN, and up to 1.1 and 1.7 too low (MgO), and seven faces' affinities 0.3 and 0.4 eV off on average, and up to 0.9 and 1.2; the surface energy is untested."}, "notes": ["The band edges given are the crystal's own.", "Broken Si–Si bonds may be left dangling, and a face that rebonds can have a far lower energy and other band edges.", "The surface stress is rough: in our test on one face of a metal, it went from 0.8 to 1.9 N/m with the mesh and the thickness.", "The cut breaks 31.2 Mo–Si (2.57 to 2.67 Å), 19.9 Si–Si (2.55 to 2.67 Å) and 5.7 Mo–Mo (3.17 Å) bonds per nm², for the two new faces together.", "The slab's two sides differ, so its energy and stress are their means, and any pair of numbers is in the order of the terminations.", "The slab is bare and stoichiometric. A learned potential (PET-OMat) chose its cut and starting positions, from which r²SCAN relaxed it, with its middle held. A reconstruction may have been missed.", "The remaining notes are on the crystal's structure and ground state.", "A real form can lie above another if it is made at high pressure or temperature. DFT can also misrank two forms, as r²SCAN puts rutile above anatase, and hcp Co above bcc.", "In an intermetallic compound, boride, carbide or silicide of a transition metal, the gap in r²SCAN can be too wide as well as too narrow."], "caution": "Some of these results are doubtful; see the notes after them.", "values": {"mean_surface_energy_J_per_m2": 2.14, "ionisation_energy_eV": [4.41, 4.66], "electron_affinity_eV": [4.25, 4.5], "ionisation_energy_hse06_eV": [4.5, 4.79], "electron_affinity_hse06_eV": [3.96, 4.25], "work_function_eV": [4.72, 4.97], "mean_tensile_surface_stress_averaged_over_directions_N_per_m": 2.6, "outer_atoms_move_out_from_slab_middle_A": [{"Si": -0.06}, {"Si": -0.02}]}, "measured": ["Measured on MoSi2 (I4/mmm): work function 4.73 eV.", "Measured on MoSi2 (I4/mmm): work function 4.5 eV (approximate mid-value of reported values)."], "structure": {"cell": {"a": 4.584, "c": 6.576}, "sites": [["Mo", "3c", 0.5, 0, 0], ["Si", "6i", 0.1639, 0.3278, 0]], "relaxed_in": "r²SCAN", "starting_structure": "a calculated one from the Materials Project", "slab": {"atoms": 54, "thickness_A": 20.4, "surface_cell": {"a": 4.58, "b": 8.02, "gamma": 73.4}}}, "ground_state": {"method": "r²SCAN", "program": "dft", "energy_above_hull_meV_per_atom": 30, "magnetic_order": "none"}, "notes_on_the_results": {"notes": ["The slab has no gap, because its faces have states of their own or charge passes between them. Moments or a larger reconstruction could open a gap and lower the energy.", "In the slab's middle the Fermi level lies 0.3 eV under the crystal's gap. In a thick crystal, charge would pass between the face and the inside and bend the bands, so the ionisation energy and the affinity may be too low by about as much.", "HSE06 was run on a mesh that is coarse for a slab with no gap, so its band edges are less sure.", "Another cut of this face gives 2.14 J/m².", "The remaining notes are on the crystal's structure and ground state.", "The crystal lies 30 meV per atom above another structure of this formula, a measured one (COD 1010282) in space group I4/mmm."]}, "run_times": {"this_property": ["The learned potential PET-OMat, first guess at the structure, which DFT may not use (9 atoms): 7 s on 4 vCPUs (AMD EPYC).", "The learned potential PET-OMat, screening and relaxations of candidate slabs, 3 runs (at most 128 atoms): from 55 s (1 face) to 3.0 min (14 faces) on 16 vCPUs, summing to 5.0 min.", "r²SCAN relaxation in a fixed cell, 2 runs (18 atoms, cell with vacuum): 17 s (64 k-points, 4 steps) and 19 s (25 k-points, 5 steps) on 4 vCPUs.", "r²SCAN relaxation in a fixed cell, 16 runs (cell with vacuum): from 14 s (27 atoms, 20 k-points, 5 steps) to 2.4 min (90 atoms, 25 k-points, 6 steps) on 16 vCPUs, summing to 16 min.", "r²SCAN single point, 9 runs: from 8 s (18 atoms, 25 k-points, cell with vacuum) to 1.9 min (9 atoms, 1,836 k-points) on 4 vCPUs, summing to 4.9 min.", "r²SCAN single point, 23 runs: from 16 s (54 atoms, 9 k-points, cell with vacuum) to 3.8 min (90 atoms, 60 k-points, cell with vacuum) on 16 vCPUs (AMD EPYC), summing to 30 min.", "HSE06 single point with band energies (9 atoms, 144 k-points, bands at 1 k-point): 22 s on 16 vCPUs (AMD EPYC).", "r²SCAN single point with band energies, 2 runs (9 atoms, bands at 1 k-point): 5 s (245 k-points) and 6 s (144 k-points) on 4 vCPUs (AMD EPYC).", "HSE06 single point, 6 runs (cell with vacuum): from 92 s (18 atoms, 25 k-points) to 23 min (36 atoms, 15 k-points) on 16 vCPUs (AMD EPYC), summing to 86 min.", "Together these used 37 vCPU-hours.", "These runs were for 6 cuts of its faces together."]}}